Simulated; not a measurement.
{"material": "amorphous Si₇₆Zr₂₄ oxide", "nominal_atomic_percent": {"O": 66.67, "Si": 25.33, "Zr": 8.0}, "how_its_cells_were_made": "The learned potential PET-MAD-S 1.6 cooled 6 melts of about 100 atoms (starting temperature 4200 to 4500 K) at 91 to 99 K/ps, with its pressure corrected to DFT's, to 45% of their starting temperature, and then to 300 K in a few ps. VASP, in r²SCAN+rVV10 without spin, then relaxed each glass's atoms and volume at 0 K. Springs kept the hot anions from pairing. So fast a quench leaves more disorder than a real glass has, and the composition may really crystallise or unmix.", "cell": "Number 3 of 6. One cell's values scatter about the glass's.", "atoms_in_the_cell": {"O": 66, "Si": 25, "Zr": 8}, "structure": {"method": "A learned potential's quench, last relaxed in r²SCAN+rVV10 by our DFT code.", "cubic_cell_side_angstrom": 11.318, "positions_angstrom": {"O": [[1.2, 6.03, 7.07], [8.47, 3.22, 5.56], [7.81, 9.4, 8.09], [11.09, 1.88, 2.84], [0.72, 0.7, 6.31], [9.55, 8.05, 3.52], [5.07, 0.36, 8.81], [2.47, 9.01, 0.75], [10.22, 5.49, 9.94], [6.92, 3.0, 0.77], [5.13, 8.37, 1.78], [4.26, 9.54, 10.11], [7.69, 7.51, 1.79], [0.6, 2.98, 9.57], [9.33, 3.04, 9.58], [10.17, 10.23, 7.11], [10.72, 4.76, 5.61], [4.82, 11.11, 3.73], [10.02, 8.21, 8.83], [10.93, 0.75, 8.79], [8.85, 9.83, 1.73], [4.93, 9.29, 7.77], [5.76, 7.19, 6.46], [2.42, 11.11, 10.39], [5.57, 6.79, 3.93], [3.38, 11.05, 6.03], [10.22, 7.78, 0.82], [2.73, 4.72, 8.67], [4.52, 2.9, 7.82], [2.6, 9.73, 3.66], [9.03, 1.09, 1.08], [6.84, 4.91, 2.66], [6.05, 4.56, 5.22], [5.99, 7.26, 9.01], [2.56, 1.21, 8.21], [7.41, 0.1, 10.27], [8.04, 6.21, 4.67], [4.5, 1.89, 2.26], [3.63, 4.21, 3.23], [2.23, 2.0, 3.55], [4.51, 8.88, 4.94], [6.71, 2.39, 3.38], [1.53, 1.9, 0.92], [1.73, 3.54, 6.19], [5.15, 4.89, 9.5], [1.42, 6.92, 9.58], [6.81, 8.89, 11.08], [7.66, 5.25, 9.89], [1.18, 4.1, 2.36], [8.95, 4.85, 7.63], [3.49, 7.11, 7.93], [8.92, 3.31, 2.46], [10.44, 2.8, 7.26], [4.29, 2.29, 5.0], [6.41, 1.36, 6.81], [9.25, 7.98, 6.25], [3.64, 2.89, 10.31], [6.62, 0.07, 1.83], [7.22, 8.69, 4.75], [6.62, 2.51, 9.21], [1.36, 10.09, 8.03], [4.18, 10.97, 1.09], [5.94, 6.43, 0.17], [8.8, 0.64, 3.38], [2.55, 6.46, 2.31], [1.68, 5.56, 4.54]], "Si": [[10.7, 2.36, 8.76], [8.58, 7.74, 4.81], [5.66, 1.73, 8.18], [3.77, 2.62, 3.51], [5.8, 7.96, 5.04], [3.75, 10.29, 4.65], [3.35, 10.12, 11.31], [9.27, 8.96, 7.57], [2.19, 6.21, 8.34], [6.38, 7.83, 0.89], [9.54, 1.84, 2.54], [0.16, 11.07, 7.51], [6.2, 5.96, 9.99], [9.6, 3.93, 6.43], [2.25, 5.1, 3.1], [6.64, 5.57, 4.12], [7.28, 3.42, 2.28], [9.02, 4.72, 9.23], [8.21, 11.24, 2.02], [9.14, 8.24, 1.94], [5.06, 0.37, 2.23], [1.0, 4.95, 5.87], [4.99, 7.67, 7.78], [1.18, 2.47, 2.36], [4.02, 3.86, 9.08]], "Zr": [[3.26, 8.28, 2.4], [7.77, 1.93, 10.66], [3.28, 10.55, 8.37], [6.4, 9.9, 9.43], [2.03, 1.81, 10.3], [2.45, 1.71, 6.27], [6.54, 2.67, 5.32], [10.91, 7.29, 10.27]]}}, "density": {"method": "The volume that VASP's r²SCAN+rVV10 gave after the learned potential's quench.", "known_error": "It was 4% from the measured density (root mean square) in 45 oxide glasses and dense films.", "g_per_cm3": 2.85}, "thermal_conductivity": {"method": "Calculated by the harmonic theory of Allen and Feldman, in r²SCAN+rVV10 without spin, by our plane-wave PAW DFT code. That relaxed the cell's atoms again at its volume, to 0.003 eV/Å, and found its force constants by perturbation theory, at 500 eV and Γ. They were interpolated to 4×4×4 wavevectors, with the long-ranged forces of the Born charges. A mode's diffusivity sums its couplings to the others by the heat flux, and we gave that sum's delta function a Gaussian's standard deviation of 1.4 meV, which is four spacings of the lower half of the modes. The modes have Bose–Einstein statistics, and the structure is frozen at every temperature. Anharmonicity, the long free paths of sound waves, any electrons' heat and a film's interfaces are left out.", "known_error": "It usually reads low, and it failed its check on films. For about 55 bulk oxide glasses at room temperature, it gave a median 0.8 of the measured value, and 0.65 to 1.1 for eight in ten. About a quarter of those were measured as diffusivities, which we multiplied by our own heat capacities. For 19 oxide and nitride films the median was 0.8 too, but that range was 0.5 to 1.6, and it predicted the changes between one laboratory's films no better than assuming none. In–Zn and In–Ga–Zn oxides read 0.45 to 0.75, and no oxide of Hf or Zr could be checked. Other temperatures are nearly unchecked, and the cold values can be much lower still, as Si₃N₄'s was at 100 K.", "cautions": ["Some of these results are doubtful; see the notes after them."], "at_300_k_w_per_m_k": 0.74, "along_x_y_and_z_at_300_k_w_per_m_k": [0.778, 0.774, 0.667], "by_temperature_w_per_m_k": {"100 K": 0.402, "150 K": 0.534, "200 K": 0.624, "250 K": 0.69, "300 K": 0.74, "400 K": 0.811, "500 K": 0.856, "600 K": 0.886}, "notes_on_the_results": {"cautions": ["In this cell, some interpolated modes away from Γ are imaginary, and are left out."]}}, "dielectric_response": {"method": "Perturbation theory in r²SCAN+rVV10 by our DFT code, on a shifted 2×2×2 mesh, with the ions' part from the harmonic modes at Γ. One soft mode can dominate that part in a cell.", "known_error": "These weren't themselves checked against measurements. In 356 oxide cells both constants were a median 2% above those of a method in VASP, whose static constant erred by about 25% against measured oxides. That one was 1.6 to 1.8 times too high for five of nine films with much La or Zr, and only 0.4 to 0.6 of the four highest measured constants, those of Nb₂O₅, SrTa₂O₆, LaLuO₃ and a bismuth borate.", "electronic_dielectric_constant": 2.57, "static_dielectric_constant": 6.95, "mean_born_charges_e": {"O": -1.8, "Si": 3.35, "Zr": 4.36}}, "run_times": ["r²SCAN+rVV10 relaxation, perturbation theory with a field and Allen–Feldman sums in our DFT code (99 atoms): 449 s on 16 vCPUs (AMD EPYC)."]}